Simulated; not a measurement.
{"formula": "Ag2TiF6", "space_group": "P4_2/mnm", "property": "point defect", "of": {"defect": "Nb on Ti's site"}, "method": {"name": "HSE06 supercell at one k-point, with the atoms held where r²SCAN left them after a search in PBEsol, and corrected for its size", "program": "VASP 6.6.1, with our DFT code for the band gap and the permittivities, and pydefect 0.10.1 for the correction"}, "notes": ["Charges from +1 to −1 were calculated, in a supercell of 72 atoms whose images lie 10.4 Å apart. There, at one mean-value k-point, away from Γ, VASP relaxed eleven defect structures with PBEsol, and then, with r²SCAN, the best at each charge that the defect held. A relaxation stops, often at its first step in the second functional, once it is predicted to gain under 4 meV more in the first or 8 meV in the second, and that gain is counted. One that runs out of steps may have up to 50 meV left. The size correction (after Kumagai and Oba) uses a static permittivity of 7.8 to 8.9 by axis.", "Each charge's spin was chosen at a k-point that splits degenerate levels, and in PBEsol unless another came close there, so a higher one may be the true one. Only the nearest neighbours are listed, so longer bonds may be left out.", "The remaining notes are on the crystal's structure and ground state.", "r²SCAN puts Cu's and Ag's filled d levels too high, so such a compound's gap is typically 1 to 2 eV too narrow, and can close."], "caution": "Some of these results are doubtful; see the notes after them.", "values": {"host_band_gap_eV": 4.22, "stable_charges": [1, 0], "further_charges_may_be_stable": true, "transition_levels": [{"charges": "+1/0", "above_valence_band_eV": 2.48, "below_conduction_band_eV": 1.74}]}, "structure": {"cell": {"a": 5.188, "c": 10.321}, "sites": [["Ag", "4e", 0, 0, 0.3406], ["Ti", "2a", 0, 0, 0], ["F", "4f", 0.2548, 0.2548, 0], ["F", "8j", 0.3226, 0.3226, 0.3683]], "relaxed_in": "r²SCAN", "starting_structure": "a calculated one from the Alexandria database"}, "ground_state": {"method": "r²SCAN", "program": "our DFT code", "energy_above_hull_meV_per_atom": 11, "magnetic_order": "none"}, "notes_on_the_results": {"notes": ["VASP then ran HSE06 on three of the defect's structures and on the perfect cell, with the atoms held. Those are the states that were stable in r²SCAN or might become so, with any other spin that lay lowest in PBEsol but that neither of the two could hold, and the hybrid hasn't tested any other charge. The valence-band top is the perfect cell's highest level, moved by r²SCAN's step from its k-point to the true top, and the gap of 4.2 eV is HSE06's by our DFT code.", "As the Fermi level rises through the gap, the defect's charge goes from +1 to 0. (+1/0) lies 2.48 eV above the valence-band top and 1.74 eV below the conduction-band bottom. No negative state was found to be stable in the gap.", "Counting from the valence-band top, the study from r²SCAN's energies, in the same gap, has (+1/0) at 2.69 eV.", "At a charge of +1, it has 6 F at 1.94 Å, where Ti had 6 F at 1.88 Å. At a charge of 0, with one unpaired electron and 90% of the atoms' spin on one Nb, it has 6 F at 1.95 to 2.03 Å, where Ti had 6 F at 1.88 Å.", "At a charge of −1 the run of a structure that isn't among the stable ones in r²SCAN didn't finish soundly, and is left out.", "Where Nb has a partly filled d or f shell, its levels are less sure, since its structures and spins come from semilocal functionals, and a hybrid too can misplace such a shell. At a charge of −1 a state with two unpaired electrons lay lowest in PBEsol, but had some of its charge in a band. So the one that was kept, with no unpaired electrons, may be an excited state, and that charge more stable than it seems. At a charge of −1 the extra electrons spread widely from each of the search's usual starting structures that settled in PBEsol, whose conduction band lies too low. So four distorted starting structures were relaxed again at a k-point where that band lies 0.07 eV higher. None gave a settled structure with those electrons localised in the gap. A DX centre isn't ruled out.", "HSE06 often makes so wide a gap too narrow, by a few tenths of an eV or, in the widest, by over 2 eV, so levels may lie further from one edge or both than is given, and one just inside the true gap may be missed.", "The remaining notes are on the crystal's structure and ground state.", "The crystal lies 11 meV per atom above another structure of this formula, one built by analogy with a form of Li₂HfF₆, in space group P-31m."], "on_the_method": {"known_error": "Twenty donors' levels were 0.13 eV from measured ones on average, but the eight deeper than 0.1 eV were 0.3 off and the worst 1.2."}}, "run_times": {"this_property": ["Our DFT code, r²SCAN single point, 2 runs (18 atoms): 8 s (36 k-points) and 12 s (150 k-points) on 4 vCPUs (Intel Xeon).", "Our DFT code, HSE06 single point with band energies (18 atoms, 75 k-points, bands at 1 k-point): 80 s on 16 vCPUs (Intel Xeon).", "Our DFT code, r²SCAN single point with band energies (18 atoms, 64 k-points, bands at 4 k-points): 11 s on 4 vCPUs (Intel Xeon).", "Our DFT code, r²SCAN DFPT Γ-point phonons, permittivity and Born charges with their ground state (18 atoms, 64 k-points, further k-points of its own for the field's response): 52 s on 16 vCPUs (AMD EPYC).", "pydefect, finite-size charge corrections, 13 runs: 1 to 3 s each on 4 vCPUs (AMD EPYC), summing to 33 s.", "Its runs, timed or not, include those on the perfect crystal, and the semilocal search for the defect's structures."]}}